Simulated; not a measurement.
{"formula": "Y8As4PSe3", "space_group": "R-3m", "property": "orbital make-up of the electronic states", "method": {"name": "r²SCAN, with Löwdin's projections of the states", "program": "our DFT code", "known_error": "In our tests on 61 crystals, our DFT code and VASP agreed within 0.05 eV on a centre and 1 point on a share nine times in ten, but another choice of orbitals often changes a share by 10 to 60% of itself, and typically moves a centre by 0.1 eV, or by 0.3 for an early metal's d and 0.7 for a metal's p."}, "notes": ["Our DFT code projects the states on free atoms' orbitals, made orthogonal by Löwdin's method, and our own script averages over energy, so counts and shares are approximate.", "A shell's centre is the mean energy of the middle 80% of its filled states, over all its element's atoms, and its marks are the means around their 10% and 90% points. Its count includes its share of the bonds, so a formally empty shell has one too.", "Energies are from the Fermi level, and states are counted down to −17 eV. A shell may have gaps between its marks, so its centre is a mean and needn't be a level. Weight in a distant band can pull a mark far out, and the centre too.", "Densities of states are of both spins, and are converged to about 5%, except beside narrow peaks and in dips. Those at the Fermi level are averaged over about 0.1 eV, so beside a steep edge they take in its tail.", "The rest of the states lies in shells that aren't named, such as most elements' outer s, or in no orbital, as between the atoms. Most metals' empty p shells aren't projected on, so their neighbours' counts and shares take in part of that weight.", "The d shell of Y is wide enough to take in part of the neighbours' states, so its weight in the filled states and at the Fermi level can be too high.", "These states are calculated without spin–orbit coupling, which would split Se 4p."], "values": {"filled_shells": {"Y 4d": {"electrons_per_atom": 2.0, "centre_eV": null, "lower_mark_eV": null, "upper_mark_eV": -0.7}, "As 4s": {"electrons_per_atom": 1.5, "centre_eV": -11.37, "lower_mark_eV": -11.7, "upper_mark_eV": -10.8}, "As 4p": {"electrons_per_atom": 4.0, "centre_eV": -3.23, "lower_mark_eV": -4.6, "upper_mark_eV": -2.3}, "P 3p": {"electrons_per_atom": 4.0, "centre_eV": -3.24, "lower_mark_eV": -4.5, "upper_mark_eV": -2.2}, "Se 4p": {"electrons_per_atom": 4.7, "centre_eV": -4.88, "lower_mark_eV": -5.7, "upper_mark_eV": -3.4}}, "states_at_the_fermi_level_per_eV_per_atom": 0.3, "mean_states_per_eV_per_atom_in_ranges_from_the_fermi_level": {"−1.5 to 0 eV": 0.13, "−0.3 to 0 eV": 0.25, "0 to 0.3 eV": 0.34, "0 to 1.5 eV": 0.47}, "shares_at_the_fermi_level_percent": {"Y 4d": 82, "As 4p": 6, "Se 4p": 4, "P 3p": 2, "the rest": 5}, "states_at_the_fermi_level_per_eV_per_atom_of_its_element": {"Y 4d": 0.49, "As 4s": 0.003, "As 4p": 0.077, "P 3p": 0.075, "Se 4p": 0.068}}, "structure": {"cell": {"a": 8.18, "c": 20.02}, "sites": [["Y", "6c", 0, 0, 0.254], ["Y", "18h", 0.1626, 0.8374, 0.5848], ["As", "3a", 0, 0, 0], ["As", "9e", 0.5, 0, 0], ["P", "3b", 0, 0, 0.5], ["Se", "9d", 0.5, 0, 0.5]], "relaxed_in": "r²SCAN", "starting_structure": "a calculated one from the Alexandria database"}, "ground_state": {"method": "r²SCAN", "program": "our DFT code", "energy_above_hull_meV_per_atom": 9, "magnetic_order": "none"}, "notes_on_the_results": {"notes": ["Part of Y 4d lies far down, among the s bands, which pull its lower mark down to −9.8 eV, and can pull its centre too, which comes out at −3.77 eV, so neither is given as a value.", "Within 1.5 eV of the Fermi level the density of states, per eV and atom and averaged over about 0.1 eV, is highest (0.77) at the upper end of that range. Within 1.5 eV of the Fermi level it is lowest (0.014) at −1.40 eV."]}, "run_times": {"this_property": ["Our DFT code, r²SCAN single point with density of states (16 atoms, 6×6×6 k-mesh, 10×10×10 k-mesh for the density of states): 53 s on 16 vCPUs (AMD EPYC)."]}}